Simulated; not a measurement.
{"formula": "Zn", "space_group": "P6_3/mmc", "property": "phonon spectrum", "method": {"name": "harmonic phonons by finite displacements in r²SCAN", "program": "The DFT code for the forces and phonopy 4.13 for the interpolation, with our own scripts for the force constants and sums", "known_error": "In our tests on crystals that r²SCAN makes metals without moments, the entropy at 298 K was typically 2% from the measured one and at worst 13% too low (13 crystals), the highest optical frequency at Γ, without any longitudinal shift, typically 4% and at worst 14% (14), and the zone's boundary wasn't tested."}, "notes": ["The force constants are from frozen waves at 28 distinct wavevectors, on a superlattice that is at least 15 Å across.", "The electrons are smeared by 0.15 eV, which weakens any anomaly that comes from the Fermi surface.", "The sums over the modes are given whether or not the crystal survives to each temperature, and leave out anharmonicity, thermal expansion and the electrons' part.", "The k-points can move a metal's low modes far: in our tests a denser mesh raised one by half in one metal, and made a large imaginary one real in another.", "An instability that the Fermi surface causes between the calculated wavevectors could be missed, as could a weak one to a uniform strain.", "The Debye temperature is that of a Debye spectrum with the same mean frequency, and can lie far from the usual one, which rests on the sound waves.", "The dispersion's lines are in the reciprocal axes of the conventional cell, and run from Γ up to the wave that doubles the primitive cell. A point with * is interpolated, which is least sure for the lowest branches, and can make a real mode imaginary."], "caution": "The crystal's structure or ground state is in some doubt; see the notes after the results.", "values": {"has_imaginary_modes": false, "highest_frequency_cm-1": 222, "optical_frequencies_at_gamma_cm-1": [80, 80, 152], "frequencies_at_zone_boundary_cm-1": {"A": [64, 64, 64, 64, 100, 100], "M": [68, 84, 123, 129, 210, 222], "L": [75, 75, 123, 123, 219, 219]}, "dispersion_cm-1": {"(ζ, 0, 0)": {"ζ = 0": [0, 0, 0, 80, 80, 152], "ζ = 1/8*": [34, 53, 86, 87, 107, 144], "ζ = 1/4*": [49, 90, 105, 122, 152, 161], "ζ = 3/8*": [59, 95, 114, 122, 195, 206], "ζ = 1/2": [68, 84, 123, 129, 210, 222]}, "(ζ, ζ, 0)": {"ζ = 0": [0, 0, 0, 80, 80, 152], "ζ = 1/6": [49, 92, 113, 115, 171, 175], "ζ = 1/4*": [52, 78, 133, 148, 191, 202], "ζ = 1/3": [57, 57, 167, 173, 173, 188], "ζ = 1/2": [68, 84, 123, 129, 210, 222]}, "(0, 0, ζ)": {"ζ = 0": [0, 0, 0, 80, 80, 152], "ζ = 1/8*": [21, 21, 25, 79, 79, 147], "ζ = 1/4*": [39, 39, 46, 76, 76, 137], "ζ = 3/8*": [53, 53, 70, 71, 71, 123], "ζ = 1/2": [64, 64, 64, 64, 100, 100]}}, "density_of_states": {"bin_width_cm-1": 20, "percent_of_modes": [0, 1, 9, 15, 15, 12, 13, 8, 5, 11, 11, 0]}, "mean_frequency_cm-1": 125, "debye_temperature_of_the_mean_frequency_K": 239, "widest_gap_cm-1": 0, "zero_point_energy_meV_per_atom": 23.2, "vibrational_free_energy_meV_per_atom": {"50 K": 22, "100 K": 17, "200 K": -9, "298 K": -45, "600 K": -201, "1000 K": -469}, "vibrational_entropy_J_per_K_mol_atoms": {"50 K": 5.7, "100 K": 16.2, "200 K": 31.0, "298 K": 40.4, "600 K": 57.6, "1000 K": 70.2}, "isochoric_heat_capacity_J_per_K_mol_atoms": {"50 K": 10.7, "100 K": 18.9, "200 K": 23.1, "298 K": 24.1, "600 K": 24.7, "1000 K": 24.9}, "isochoric_specific_heat_at_298_K_J_per_g_K": 0.369, "mean_on_site_force_constant_N_per_m": {"Zn": 70}, "rms_displacement_along_one_axis_at_298_K_Å": {"Zn": 0.116}, "rms_displacement_along_one_axis_at_0_K_Å": {"Zn": 0.05}, "rms_displacement_by_axis_at_298_K_Å": {"Zn": {"c": 0.154, "perpendicular to c": 0.091}}}, "measured": ["The measured heat capacity is 25.4 J/(K·mol of atoms), at 298 K, from a thermochemical table (quoted by the CRC Handbook of Chemistry and Physics, 2000).", "The measured standard entropy is 41.6 J/(K·mol of atoms), at 298 K (quoted by the CRC Handbook of Chemistry and Physics, 2000).", "A measured heat capacity is at constant pressure, and so tends to lie above one at constant volume. It also includes any share of the spins and of the conduction electrons.", "A measured entropy includes any share of the spins and of the conduction electrons, and what expansion adds, which a value at a fixed volume leaves out.", "Measured: Debye temperature 308 K (calorimetric, from low-temperature specific heat).", "Measured: Debye temperature 240 K (average value).", "Measured: heat capacity 25.4 J/(mol K) (hcp, 300 K).", "Measured: heat capacity 25.5 J/(mol K).", "Measured: highest zone-centre phonon 4.57 THz, or 152 cm⁻¹ (hcp, 80 K, Γ3+ mode).", "Measured: highest zone-centre phonon 4.57 THz (hcp, 80 K, Γ3+ mode).", "Measured: standard entropy 41.6 J/(mol K) (distorted hcp, 298 K).", "Measured: standard entropy 41.63 J/(mol K) (hcp, 298 K)."], "structure": {"cell": {"a": 2.623, "c": 4.813}, "sites": [["Zn", "2c", "1/3", "2/3", 0.25]], "relaxed_in": "r²SCAN", "starting_structure": "a measured one from the Crystallography Open Database"}, "ground_state": {"method": "r²SCAN", "program": "dft", "energy_above_hull_meV_per_atom": 0, "magnetic_order": "none"}, "notes_on_the_results": {"notes": ["The zone's boundary is listed only where a wave doubles the cell. The softest mode there moves the atoms mostly perpendicular to c.", "The spectrum has no gap wider than 6 cm⁻¹.", "The remaining notes are on the crystal's structure and ground state.", "Its volume ends 6% smaller than in the measured structure from which it began, which is beyond the usual error."]}, "run_times": {"this_property": ["r²SCAN single point (2 atoms, 16,200 k-points): 16 s on 4 vCPUs (AMD EPYC).", "r²SCAN single point, 48 runs: from 21 s (2 atoms, 16,200 k-points) to 3.6 min (12 atoms, 2,700 k-points) on 16 vCPUs (AMD EPYC), summing to 1.7 h.", "phonopy, phonon spectrum and thermal properties from given force constants (2 atoms): 1 s on 4 vCPUs (Intel Xeon).", "phonopy, phonon density of states from given force constants (2 atoms): 3 s on 4 vCPUs (Intel Xeon).", "phonopy, phonon dispersion from given force constants (2 atoms): 2 s on 4 vCPUs (Intel Xeon).", "Together these used 27 vCPU-hours."]}}